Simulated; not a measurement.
{"formula": "Ca3Zn3Te2O12", "space_group": "Ia-3d", "property": "point defect", "of": {"defect": "Tm on Ca's site"}, "method": {"name": "HSE06 supercell at one k-point, with the atoms held where r²SCAN left them after a search in PBEsol, and corrected for its size, with the 4f electrons of Tm held in the core, as many as Tm³⁺ has", "program": "VASP 6.6.1, with our DFT code for the band gap and the permittivities, and pydefect 0.10.1 for the correction", "known_error": "This sort of defect wasn't checked systematically, but donors' levels deeper than 0.1 eV were 0.3 eV from measured ones on average, and anion vacancies' 0.5 eV; any level at which the 4f shell of Tm gains or loses an electron is missing, and so is any charge that needs one."}, "notes": ["Charges from +1 to −1 were calculated, in a supercell of 80 atoms whose images lie 10.9 Å apart. There, at one mean-value k-point, away from Γ, VASP relaxed twelve defect structures with PBEsol, and then, with r²SCAN, the best at each charge that the defect held. A relaxation stops, often at its first step in the second functional, once it is predicted to gain under 4 meV more in the first or 8 meV in the second, and that gain is counted. One that runs out of steps may have up to 50 meV left. The size correction (after Kumagai and Oba) uses a static permittivity of 10.1.", "This Tm has its usual valence at a charge of +1, so at −1 the last electrons may be trapped on the host's atoms beside it. Only the nearest neighbours are listed, so longer bonds may be left out.", "The remaining notes are on the crystal's structure and ground state.", "The gap in r²SCAN is typically 20 to 30% too narrow, by our tests."], "caution": "Some of these results are doubtful; see the notes after them.", "values": {"host_band_gap_eV": 4.23, "stable_charges": null, "transition_levels": [{"charges": "+1/-1", "above_valence_band_eV": null, "below_conduction_band_eV": null}]}, "structure": {"cell": {"a": 12.575}, "sites": [["Ca", "24c", 0.125, 0, 0.25], ["Zn", "24d", 0.375, 0, 0.25], ["Te", "16a", 0, 0, 0], ["O", "96h", 0.0268, 0.0499, 0.6429]], "relaxed_in": "r²SCAN", "starting_structure": "a measured one from the Crystallography Open Database"}, "ground_state": {"method": "r²SCAN", "program": "our DFT code", "energy_above_hull_meV_per_atom": 0, "magnetic_order": "none"}, "notes_on_the_results": {"notes": ["VASP then ran HSE06 on two of the defect's structures and on the perfect cell, with the atoms held. Those are the states that were stable in r²SCAN or might become so, and the hybrid hasn't tested any other charge. The valence-band top is the perfect cell's highest level, moved by r²SCAN's step from its k-point to the true top, and the gap of 4.2 eV is HSE06's by our DFT code. These values leave out spin–orbit coupling, which hardly changes the ground state's gap.", "The study in r²SCAN has these doubts. At a charge of −1, but for the move of the conduction-band bottom to HSE06's, electrons are bound hardly more deeply than in the perfect crystal, if at all, and may lie on the host. So that charge isn't counted. Whether a charge more negative than 0 is stable isn't known, since that turns on an energy that this method can't give. The hybrid ran only on its structures, so a level beside a charge of −1 isn't settled here either.", "As the Fermi level rises through the gap, the defect's charge seems to go from +1 to −1. (+1/−1) isn't settled: at a charge of 0, the search for a trapped electron found only one that has at most a quarter of its orbital on any one atom, and whose depth this method can't give. Such a carrier can still be a small polaron that one atom shares with its neighbours. By r²SCAN or r²SCAN+rVV10, with the self-interaction taken out, most that we examined had over two thirds of their orbital on seven atoms. Whatever that state's energy, the charges +1 and −1 cross 4.03 eV above the valence-band top and 0.20 eV below the conduction-band bottom, so the donor level is at least that deep. The charge of −1 may not be stable at all, since the state at a charge of 0 may lie lower.", "Counting from the valence-band top, the study from r²SCAN's energies, in the same gap, has (+1/−1) unsettled at 4.00 eV. Not all of that study's levels are settled.", "At a charge of +1, it has 8 O at 2.32 to 2.47 Å, where Ca had 8 O at 2.42 to 2.55 Å. At a charge of −1, it has 8 O at 2.18 to 2.57 Å, where Ca had 8 O at 2.42 to 2.55 Å.", "The 4f electrons of Tm are held in the core, so any band edge, level or trapping that they would bring is left out. At a charge of −1 the extra electrons spread widely from each of the search's usual starting structures that settled in PBEsol, whose conduction band lies too low. So four distorted starting structures were relaxed again at a k-point where that band lies 0.77 eV higher. The lowest structure that kept those electrons localised was relaxed in r²SCAN at the usual k-point, and kept them there too.", "HSE06 often makes so wide a gap too narrow, by a few tenths of an eV or, in the widest, by over 2 eV, so levels may lie further from one edge or both than is given, and one just inside the true gap may be missed."]}, "run_times": {"this_property": ["Our DFT code, r²SCAN single point (80 atoms, 3×3×3 k-mesh): 11 s on 16 vCPUs (AMD EPYC).", "Our DFT code, HSE06 single point (80 atoms, 2×2×2 k-mesh): 2.8 min on 32 vCPUs (AMD EPYC).", "Our DFT code, r²SCAN single point with band energies (80 atoms, 3×3×3 k-mesh, bands at 4 k-points): 17 s on 16 vCPUs (AMD EPYC).", "Our DFT code, r²SCAN DFPT Γ-point phonons, permittivity and Born charges with their ground state (80 atoms, 3×3×3 k-mesh, further k-points of its own for the field's response): 24 min on 16 vCPUs (Intel Xeon).", "pydefect, finite-size charge corrections, 17 runs: 1 to 3 s each on 4 vCPUs, summing to 36 s.", "Its runs, timed or not, include those on the perfect crystal, and the semilocal search for the defect's structures."]}}